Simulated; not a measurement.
{"formula": "Ni2FeS4", "space_group": "Fd-3m", "property": "relaxed structure and formation energy", "method": {"name": "r²SCAN", "program": "dft", "known_error": "On magnetic metals in our tests, it missed measured formation enthalpies by 0.08 eV per atom and volumes by 2% on average. Its competing phases and elements may have used one too. Put on one zero, their energies agreed within 0.13 meV per atom in nine of ten, but about one magnetic run in fifty ended in another state."}, "notes": ["A learned potential took the relaxation's first steps, and DFT finished it. No distortion of lower symmetry was looked for, except any that an order of spins or orbitals brings, so the crystal may be unstable against one.", "The hull is built from a list of measured and predicted phases of these elements, in the same method. Most of those were relaxed by a learned potential and then loosely by DFT, which in a few left the potential's cell as it was.", "In our tests the cohesive energies of 22 transition metals missed by 0.4 eV per atom on average, and a compound carries its elements' errors in proportion.", "The states at the Fermi level are averaged over about 0.1 eV.", "Without a U, r²SCAN can turn an insulating sulfide or selenide with moments into a metal, as r²SCAN did GaV₄S₈ in our tests, though most such metals had no gap in HSE06 either.", "r²SCAN can give a metal moments that are too large, or that the real one lacks, and can choose the wrong order."], "values": {"formation_energy_eV_per_atom": -0.521, "energy_above_hull_meV_per_atom": 0, "cohesive_energy_eV_per_atom": 4.2, "band_gap_eV": 0.0, "states_at_fermi_level_per_eV_per_atom": 0.45, "unenhanced_sommerfeld_coefficient_mJ_per_K2_per_mol_of_atoms": 1.07, "density_g_per_cm3": 4.47, "volume_Å3_per_atom": 15.99, "magnetic_order": "ferrimagnetic", "kind_of_order_is_decided_in_this_method": true, "net_moment_μB_per_formula_unit": 1.79, "dimensions_of_bonding": 3, "is_polar": false, "nearest_neighbours_Å": {"Fe–S": 2.24, "Ni–S": 2.32}, "neighbours": {"Ni": "6 S at 2.32 Å [NiS₆ octahedron, angles 86 to 94°]", "Fe": "4 S at 2.24 Å [FeS₄ tetrahedron]", "S": "1 Fe at 2.24 Å and 3 Ni at 2.32 Å"}, "shortest_distances_of_other_pairs_Å": {"Ni–Ni": 3.41, "Ni–Fe": 4.0}, "lowest_mixture_of_other_formulas": [{"formula": "Ni3S4", "space_group": "Fd-3m", "share_of_atoms": 0.667, "formation_energy_eV_per_atom": -0.484, "structure_is_from": "the Materials Project"}, {"formula": "Fe4S5", "space_group": "P4/n", "share_of_atoms": 0.286, "formation_energy_eV_per_atom": -0.563, "structure_is_from": "Alexandria"}, {"formula": "FeS2", "space_group": "Pnnm", "share_of_atoms": 0.048, "formation_energy_eV_per_atom": -0.518, "structure_is_from": "the Materials Project"}], "energy_above_that_mixture_meV_per_atom": -12}, "measured": ["Measured: density 4.725 g/cm³ (violarite, spinel type, 298 K, X-ray diffraction).", "Measured: density 4.79 g/cm³ (violarite, calculated from cell constant and ideal composition, X-ray cell).", "Measured: volume 15.14 Å³/atom (diffraction)."], "structure": {"origin_choice": 2, "cell": {"a": 9.639}, "sites": [["Ni", "16c", 0, 0, 0], ["Fe", "8b", 0.375, 0.375, 0.375], ["S", "32e", 0.2408, 0.2408, 0.2408]], "relaxed_in": "r²SCAN", "before_relaxation": {"source": "a calculated one from the Alexandria database", "space_group": "Fd-3m", "origin_choice": 2, "cell": {"a": 9.38}, "sites": [["Ni", "16c", 0, 0, 0], ["Fe", "8b", 0.375, 0.375, 0.375], ["S", "32e", 0.2451, 0.2451, 0.2451]]}}, "notes_on_the_results": {"notes": ["Through its 6 S, Ni shares edges with 6 Ni, and corners with 6 Fe. Through its 4 S, Fe shares corners with 12 Ni.", "The formation energy is relative to ferromagnetic fcc Ni, ferromagnetic bcc Fe and orthorhombic S₈.", "The FeS₂ in the mixture lies 11 meV per atom below its usual form, which is in space group Pa-3 (COD 7700358).", "Another structure of this formula, one from the Materials Project in space group Imma, lies 33 meV per atom above the crystal.", "The relaxed crystal is itself among the listed phases, one from the Materials Project, and the Materials Project or the COD lists a sample in its space group."]}, "run_times": {"relaxation_and_ground_state": ["The learned potential PET-OMat, first guess at the structure, which DFT may not use (14 atoms): 12 s on 4 vCPUs (AMD EPYC).", "r²SCAN single point, 2 runs (14 atoms, spin-polarised): 18 s (4×4×4 k-mesh) and 52 s (6×6×6 k-mesh, light settings) on 4 vCPUs (AMD EPYC).", "r²SCAN single point, 3 runs (spin-polarised, light settings): from 1.7 min (14 atoms, 6×6×6 k-mesh) to 4.6 min (28 atoms, 108 k-points) on 16 vCPUs (AMD EPYC), summing to 9.0 min.", "r²SCAN relaxation, 2 runs (spin-polarised): 15 s (14 atoms, 6×6×6 k-mesh, 7 steps) and 66 s (28 atoms, 108 k-points, 5 steps) on 16 vCPUs (AMD EPYC).", "r²SCAN single point, 11 runs (14 atoms): from 9 s (6×6×6 k-mesh, light settings) to 35 s (5×5×5 k-mesh, spin-polarised, light settings) on 4 vCPUs (AMD EPYC), summing to 3.5 min.", "r²SCAN single point, 5 runs (spin-polarised): from 10 s (14 atoms, 5×5×5 k-mesh, light settings) to 83 s (28 atoms, 240 k-points) on 16 vCPUs (AMD EPYC), summing to 2.5 min.", "r²SCAN single point with band energies, 3 runs (14 atoms, 432 k-points, spin-polarised): from 10 s (bands at 45 k-points) to 10 s (bands at 19 k-points) on 16 vCPUs (AMD EPYC), summing to 30 s.", "Together these used 3.9 vCPU-hours."]}}